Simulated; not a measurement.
{"formula": "Li4IrCuGe2", "space_group": "P-4m2", "property": "relaxed structure and formation energy", "method": {"name": "r²SCAN", "program": "dft", "known_error": "On alloys and other crystals with few anions or none in our tests, it missed measured formation enthalpies by 0.05 eV per atom and volumes by 1.5% on average. Its competing phases and elements may have used any of our builds. Put on one zero, their energies agreed within 0.13 meV per atom in nine of ten, but about one magnetic run in fifty ended in another state."}, "notes": ["A learned potential took the relaxation's first steps, and DFT finished it. No distortion of lower symmetry was looked for, except any that an order of spins or orbitals brings, so the crystal may be unstable against one.", "The values with spin–orbit coupling rest on a further run, with no atom moved. All the others leave it out.", "The hull is built from a list of measured and predicted phases of these elements, in the same method. Most of those were relaxed by a learned potential and then loosely by DFT, which in a few left the potential's cell as it was.", "In our tests the cohesive energies of 22 transition metals missed by 0.4 eV per atom on average, and a compound carries its elements' errors in proportion.", "The states at the Fermi level are averaged over about 0.1 eV.", "A label such as Li1 counts that element's sites, in the structure's order.", "The formation energy is relative to bcc Li, fcc Ir, fcc Cu and diamond Ge.", "Our list of phases has no other structure of this formula, so none was compared."], "values": {"formation_energy_eV_per_atom": -0.385, "energy_above_hull_meV_per_atom": 26, "cohesive_energy_eV_per_atom": 3.52, "band_gap_eV": 0.0, "states_at_fermi_level_per_eV_per_atom": 0.33, "unenhanced_sommerfeld_coefficient_mJ_per_K2_per_mol_of_atoms": 0.77, "density_g_per_cm3": 6.84, "volume_Å3_per_atom": 13.01, "magnetic_order": "none", "formation_energy_with_spin_orbit_eV_per_atom": -0.382, "band_gap_with_spin_orbit_eV": 0.0, "states_at_fermi_level_with_spin_orbit_per_eV_per_atom": 0.32, "dimensions_of_bonding": 3, "is_polar": false, "nearest_neighbours_Å": {"Ir–Ge": 2.53, "Li–Cu": 2.53, "Li–Ge": 2.53, "Li–Li": 2.53}, "neighbours": {"Li1": "4 Ge at 2.53 Å, 4 Li at 2.60 Å, 2 Cu at 2.92 Å and 4 Ir at 2.98 Å", "Li2": "4 Li at 2.53 Å, 4 Ge at 2.60 Å, 2 Ir at 2.92 Å and 4 Cu at 2.98 Å", "Li3": "4 Li (2 at 2.53 and 2 at 2.60 Å), 2 Cu at 2.53 Å, 2 Ir at 2.60 Å and 6 Ge (2 at 2.92 and 4 at 2.99 Å)", "Ir": "4 Ge at 2.53 Å and 10 Li (4 at 2.60, 2 at 2.92 and 4 at 2.98 Å)", "Cu": "10 Li (4 at 2.53, 2 at 2.92 and 4 at 2.98 Å) and 4 Ge at 2.60 Å", "Ge": "10 Li (4 at 2.53 to 2.60 and 6 at 2.92 to 2.99 Å), 2 Ir at 2.53 Å and 2 Cu at 2.60 Å"}, "lowest_mixture_of_other_formulas": [{"formula": "Li2CuGe", "space_group": "F-43m", "share_of_atoms": 0.5, "formation_energy_eV_per_atom": -0.328, "structure_is_from": "the Materials Project"}, {"formula": "Li3Ir2Ge2", "space_group": "R-3m", "share_of_atoms": 0.292, "formation_energy_eV_per_atom": -0.515, "structure_is_by_analogy": true}, {"formula": "Li3IrGe", "space_group": "P2_13", "share_of_atoms": 0.208, "formation_energy_eV_per_atom": -0.466, "structure_is_from": "our own calculations"}], "energy_above_that_mixture_meV_per_atom": 26}, "structure": {"cell": {"a": 4.221, "c": 5.841}, "sites": [["Li", "1a", 0, 0, 0], ["Li", "1c", 0.5, 0.5, 0.5], ["Li", "2g", 0, 0.5, 0.2607], ["Ir", "1b", 0.5, 0.5, 0], ["Cu", "1d", 0, 0, 0.5], ["Ge", "2g", 0, 0.5, 0.7601]], "relaxed_in": "r²SCAN", "before_relaxation": {"source": "a calculated one from the Open Quantum Materials Database", "space_group": "P-4m2", "cell": {"a": 4.237, "c": 5.889}, "sites": [["Li", "1a", 0, 0, 0], ["Li", "1c", 0.5, 0.5, 0.5], ["Li", "2g", 0, 0.5, 0.2584], ["Ir", "1b", 0.5, 0.5, 0], ["Cu", "1d", 0, 0, 0.5], ["Ge", "2g", 0, 0.5, 0.7597]]}}, "notes_on_the_results": {"notes": ["The relaxed crystal is itself among the listed phases, one from OQMD.", "No lower state came from starting with parallel or opposed spins."]}, "run_times": {"relaxation_and_ground_state": ["The learned potential PET-MAD, first guess at the structure, which DFT may not use (8 atoms): 16 s on 4 vCPUs (AMD EPYC).", "r²SCAN single point, 11 runs: from 7 s (8 atoms, 294 k-points, light settings) to 63 s (16 atoms, 144 k-points, spin-polarised, light settings) on 4 vCPUs (Intel Xeon), summing to 4.4 min.", "r²SCAN single point (16 atoms, 150 k-points, spin-polarised, light settings): 7 s on 16 vCPUs (AMD EPYC).", "r²SCAN relaxation (8 atoms, 392 k-points, 5 steps): 20 s on 4 vCPUs (Intel Xeon).", "r²SCAN single point with band energies (8 atoms, 490 k-points, bands at 207 k-points): 32 s on 4 vCPUs (Intel Xeon).", "r²SCAN single point with density of states (8 atoms, 245 k-points, 1,960-point k-mesh for the density of states): 25 s on 4 vCPUs (Intel Xeon).", "r²SCAN+SOC single point with density of states (8 atoms, 245 k-points, 1,960-point k-mesh for the density of states): 9 s on 16 vCPUs (AMD EPYC).", "Together these used 28 vCPU-minutes."]}}